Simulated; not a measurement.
{"formula": "AgIn5Se4S4", "space_group": "P-42m", "property": "Seebeck coefficient against doping and temperature", "of": {"carriers": "holes"}, "method": {"name": "Boltzmann equation at a constant relaxation time, on r²SCAN's bands with spin–orbit coupling and without rVV10", "program": "The DFT code and BoltzTraP2 26.3.1", "known_error": "In our tests on 18 doped crystals with gaps under 1 eV in r²SCAN, it missed 76 measured coefficients by 24 μV/K in the median, and nine in ten by under 100. Our checks add no k-points between the lines that a note describes, so a value can occasionally be off by several times what they show, above all where many bands cross near an edge, as in a supercell."}, "notes": ["Each mass is that of one parabolic band with as many holes and the same conductivity or Seebeck coefficient. Those are of the holes alone, and count the undoped crystal's own among them.", "While one sign of carrier conducts, the coefficient depends on how the relaxation time changes with energy, and not on its length. The second set of values has scattering in proportion to the density of states, which in doped crystals missed measurements by more, nearly always falling short, and sometimes had the wrong sign.", "The highest power factor is sought among the dopings of 10¹⁷ to 10²¹ per cm³ that give the coefficient the carriers' own sign, and leave the Fermi level within 0.5 eV of the gap.", "Doping only moves the Fermi level in the static crystal's bands, which is crude at 10²¹ per cm³. Phonon drag and polarons are left out, and whether the crystal can be so doped or so heated isn't calculated.", "The remaining notes are on the crystal's structure and ground state.", "r²SCAN+rVV10 puts Cu's and Ag's filled d levels too high, so such a compound's gap is typically 0.6 to 1.1 eV too narrow, and can close."], "caution": "Some of these results are doubtful; see the notes after them.", "structure": {"cell": {"a": 5.71, "c": 11.484}, "sites": [["Ag", "1a", 0, 0, 0], ["In", "1b", 0.5, 0.5, 0.5], ["In", "4m", 0, 0.5, 0.2566], ["Se", "4n", 0.2755, 0.2755, 0.1227], ["S", "4n", 0.2338, 0.2338, 0.6081]], "relaxed_in": "r²SCAN+rVV10", "starting_structure": "a calculated one, made by putting other elements into a structure from the Materials Project or the Crystallography Open Database and relaxing it with the learned potential PET-OMat"}, "values": {"net_doping_per_cm3": [1e+18, 1e+19, 1e+20, 1e+21], "seebeck_coefficient_microvolt_per_K": {"300 K": [665, 466, 268, 79], "600 K": [665, 523, 325, 129], "900 K": [-130, 459, 354, 155]}, "seebeck_coefficient_with_scattering_by_density_of_states_microvolt_per_K": {"300 K": [661, 463, 265, 66], "600 K": [-370, 474, 317, 122], "900 K": [-363, -344, 300, 156]}, "seebeck_coefficient_by_axis_microvolt_per_K": {"a": {"300 K": [666, 467, 268, 79], "600 K": [683, 524, 326, 129], "900 K": [-34, 488, 354, 155]}, "c": {"300 K": [null, null, null, null], "600 K": [null, null, null, null], "900 K": [-432, -467, null, 244]}}, "conductivity_over_relaxation_time_1e18_per_ohm_m_s": {"300 K": [0.023, 0.23, 2.3, 23], "600 K": [0.023, 0.22, 2.2, 22], "900 K": [0.14, 0.24, 2.1, 20]}, "conductivity_over_relaxation_time_by_axis_1e18_per_ohm_m_s": {"a": {"300 K": [0.034, 0.34, 3.4, 34], "600 K": [0.034, 0.33, 3.3, 32], "900 K": [0.16, 0.34, 3.2, 31]}, "c": {"300 K": [null, null, null, null], "600 K": [0.0011, null, null, 0.15], "900 K": [0.1, 0.021, null, 0.2]}}, "undoped_seebeck_coefficient_microvolt_per_K": {"600 K": -371, "900 K": -239}, "undoped_seebeck_coefficient_with_scattering_by_density_of_states_microvolt_per_K": {"600 K": -515, "900 K": -334}, "undoped_seebeck_coefficient_by_axis_microvolt_per_K": {"a": {"600 K": -291, "900 K": -176}, "c": {"600 K": -575, "900 K": -400}}, "undoped_conductivity_over_relaxation_time_1e18_per_ohm_m_s": {"600 K": 0.013, "900 K": 0.18}, "undoped_conductivity_over_relaxation_time_by_axis_1e18_per_ohm_m_s": {"a": {"600 K": 0.014, "900 K": 0.2}, "c": {"600 K": 0.011, "900 K": 0.15}}, "undoped_carriers_of_each_sign_per_cm3": {"600 K": 7.9e+16, "900 K": 1.2e+18}, "fermi_level_below_the_valence_band_top_eV": {"300 K": [-0.14, -0.08, -0.02, 0.09], "600 K": [-0.32, -0.21, -0.08, 0.08], "900 K": [-0.48, -0.34, -0.16, 0.06]}, "conductivity_mass_in_electron_masses": {"300 K": [1.2, 1.2, 1.2, 1.2], "600 K": [1.3, 1.3, 1.3, 1.3], "900 K": [1.3, 1.3, 1.3, 1.4]}, "seebeck_mass_in_electron_masses": {"300 K": [3.8, 3.8, 3.6, 2.8], "600 K": [2.9, 2.9, 2.9, 2.5], "900 K": [2.5, 2.5, 2.4, 2.1]}, "highest_power_factor_over_relaxation_time_1e10_W_per_m_K2_s": {"300 K": 21, "600 K": 39, "900 K": 50}, "doping_at_that_power_factor_per_cm3": {"300 K": 3e+20, "600 K": 6e+20, "900 K": 7e+20}, "seebeck_coefficient_at_that_power_factor_microvolt_per_K": {"300 K": 169, "600 K": 171, "900 K": 182}, "gap_of_these_bands_eV": 0.67}, "ground_state": {"method": "r²SCAN+rVV10", "program": "dft", "energy_above_hull_meV_per_atom": 37, "magnetic_order": "none"}, "notes_on_the_results": {"notes": ["The undoped crystal's own electrons and holes change the coefficient by 10 μV/K or more up to 10¹⁸ per cm³ at 600 K and up to 10¹⁹ at 900 K, and the second set's often at heavier doping and lower temperature too. Those values, of which some even have their sign reversed, hang on the gap, and on giving electrons and holes the same relaxation time. r²SCAN usually makes a gap too narrow. HSE06 gives these bands a gap of 1.21 eV.", "The bands have a gap of 0.67 eV, against a gap of 0.67 eV without spin–orbit coupling.", "Within 0.3 eV of their top, the valence bands have maxima at A (one valley, shared by 2 bands), at Γ (one valley, 0.15 eV lower) and at Γ (one valley, 0.21 eV lower). Valleys with a barrier of under 15 meV between them count as one. Where two bands cross, the interpolation can make the crossing look like a valley.", "The sums count the calculated bands' states within 1.2 eV of the band edges, with BoltzTraP2's limit on the Fermi function's argument (fd._FD_XMAX) set to 60. For the second set, our script finds the mean squared velocity at each energy in bins of 0.005 meV, on up to eight randomly shifted k-meshes.", "BoltzTraP2 interpolated the bands from 494 k-points that symmetry leaves distinct, and misses further points near the edges by about 1 meV. The crystal's lattice planes lie up to 11.5 Å apart, so each k-point near a band edge was put on a line of 16 across the zone, at right angles to those planes. As a check, the sums were repeated with lines of half as many, and with a Fourier series that is smoother from one line to the next, each time with other random shifts. That changes the given tables of Seebeck coefficients and conductivities by 5% or less, with a coefficient's size taken as at least 86 μV/K and at most 500. Any that it changes by over 5%, or doesn't give, is null, as is an axis's coefficient wherever its conductivity is. So is any mass or power factor that rests on one, or itself changes by over 10%, or whose best doping isn't settled.", "The undoped values hang on the gap, and the coefficient above all on the assumption that electrons and holes have the same relaxation time. At 600 K they hold only for a perfect crystal, since a real one's defects can outnumber so few carriers. At 300 K so few carriers cross the gap that they aren't given.", "The values without an axis are for grains of all orientations side by side. It can conduct under 5% as well along c as it does at best, so the coefficient there is of little use, and a few carriers of the other sign can set it."]}, "run_times": {"this_property": ["r²SCAN single point, 2 runs (14 atoms): 11 s (32 k-points) and 23 s (100 k-points) on 4 vCPUs (AMD EPYC).", "r²SCAN single point with band energies (14 atoms, 64 k-points, bands at 59 k-points): 17 s on 16 vCPUs (AMD EPYC).", "r²SCAN single point with band energies (14 atoms, 64 k-points, bands at 14 k-points): 20 s on 4 vCPUs (AMD EPYC).", "r²SCAN+SOC single point with band energies, 4 runs (14 atoms, 75 k-points): from 21 s (bands at 3 k-points) to 2.8 min (bands at 96 k-points) on 16 vCPUs (Intel Xeon), summing to 4.8 min.", "r²SCAN+SOC single point with band energies, 2 runs (14 atoms, 75 k-points): 4.3 min (bands at 165 k-points) and 6.2 min (bands at 166 k-points) on 16 vCPUs (Intel Xeon).", "BoltzTraP2, band interpolation and Boltzmann transport, 3 runs (14 atoms, 10 bands): from 12 s to 16 s (both of those: 494 irreducible k-points) on 4 vCPUs (AMD EPYC), summing to 42 s.", "BoltzTraP2, band interpolation and search for valleys (14 atoms, 10 bands, 169 irreducible k-points): 5 s on 4 vCPUs (Intel Xeon).", "Together these used 4.3 vCPU-hours."]}}